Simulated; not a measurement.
{"title": "Selective deposition: HfCp(NMe₂)₃ [(cyclopentadienyl)tris(dimethylamido)hafnium] on a layer of the inhibitor CF₃COOH [trifluoroacetic acid] on amorphous Si₃N₄ with 4.3 NH₂ and 4.3 NH per nm²", "layer": {"each_molecule_binds_by": "CF₃COOH + NH₂* → C₂O₂F₃* + NH₃", "molecules_in_the_full_cell": 4, "molecules_per_nm2": 3.4, "note": "The layer is taken as given here, whether or not it would form and last at a process's temperature."}, "notation": "A star marks what is bound to the surface, and an inhibitor's group is written as its formula in square brackets.", "series": [{"series": "Selective deposition: HfCp(NMe₂)₃ [(cyclopentadienyl)tris(dimethylamido)hafnium] on a layer of CF₃COOH [trifluoroacetic acid] on each surface", "what_changes": "the surface"}, {"series": "Selective deposition: each precursor on a layer of CF₃COOH [trifluoroacetic acid] on amorphous Si₃N₄ with 4.3 NH₂ and 4.3 NH per nm²", "what_changes": "the precursor"}, {"series": "Selective deposition: HfCp(NMe₂)₃ [(cyclopentadienyl)tris(dimethylamido)hafnium] on a layer of each inhibitor on amorphous Si₃N₄ with 4.3 NH₂ and 4.3 NH per nm²", "what_changes": "the inhibitor"}], "method": {"slab": "The slab was cut from a glass that learned NEP potentials quenched from the melt, and that r²SCAN+rVV10 relaxed to zero stress. Its lower part is held, and the cut bonds there are capped with H. The learned PET-MAD-S 1.6 annealed both the glass and the slab's top, and r²SCAN+rVV10 then chose among several forms. Learned potentials proposed the layer's packing. For this record DFT relaxed all but the 39 held atoms of the slab's 121 (Si₃₁C₈H₂₀N₄₂O₈F₁₂), in a periodic cell of 10.73 by 10.87 Å at 87° (1.16 nm²) that is 30 Å high. Those atoms and that height are the full layer's.", "dft": "Plane-wave PAW DFT, with a cutoff of 570 eV (around which the plane waves fade out), the Γ point alone, Gaussian smearing of 0.01 eV and a dipole correction. Each gas is one molecule in a box, at the same cutoff. Structures were converged on r²SCAN+rVV10's own forces, to 0.05 eV/Å, or at worst 0.1, unless a doubt says otherwise, by our optimiser, in which a learned potential only chooses the next point. Each energy is then a single point with a search for lower electronic states, magnetic ones included. The values in HSE06-D3(BJ), optB88-vdW, rev-vdW-DF2 and ωB97M-V are such single points on r²SCAN+rVV10's structures, and not those methods' own minima or saddles.", "search": "The structures were proposed by the potential PET-MAD (PET-MAD-S 1.6, learned from r²SCAN without spin), with D3(BJ) added. For binding, the whole precursor was dropped on the layer from up to 32 starts, and the lowest were briefly annealed with the layer. A reaction's own start counts as bound too, unless the potential's way in to it has a hump that would hinder it. A lower start behind such a hump is noted, or listed as a reaction if it binds by over 1.8 eV. Each search's energies count from the lowest, in DFT, of a few forms of the layer alone, among them any lower one that it had itself made. These reactions were searched, unless a note says otherwise: the sort that is fastest on the clean face and up to two others, at the roomiest places that the layer leaves, and the likeliest of a few sorts of attack on the inhibitor. For each, the precursor was lowered into the layer from up to 32 starts, held with its bonds half made, and annealed. The lowest structures were climbed to saddles, or scanned along those bonds. Where the top was low, the precursor was also drawn back out by stages, to look for a higher point on its way in. DFT then converged the best path's top and its products, but didn't follow the path between them. A saddle has a negative curvature in DFT along the reacting bonds, and may have soft unstable motions besides. Where none was reached, the top is a structure that springs held, without the springs' energy, which can lie above or below the true saddle. Where the way in has a top too, the values are for the one whose free energy at 500 K is estimated to be higher, and each rate takes whichever is higher by its own method and temperature. A second learned potential also annealed some of the best structures, and its structure is used where DFT found that clearly lower. A lower pose or path, or another reaction altogether, may exist.", "states": "All of these are r²SCAN+rVV10's, unless a key names another method. An atom's number is its place in the cell, and a bonded neighbour is any atom within about 1.3 times the sum of the covalent radii, which at a saddle can be a mere contact. Energies count from the surface before the step, with any arriving gas far away. A slab's gap and edges are those of the whole thin slab at its k-points, surface states and underside included, so they aren't the material's own. The dipole is the whole cell's, and is positive where its positive end is on top. The room above a site is the mean distance to the inhibitors' nearest heavy atom from points 1.5, 3 and 4.5 Å above it, each counted up to 6 Å. Positions are those of the precursor and the atoms that hold it, with the vacuum along +z.", "rates": "Rates are by transition-state theory, from each named method's energies on r²SCAN+rVV10's structures, with a value for each temperature. The spread is the range of the methods' logarithms. rev-vdW-DF2 and optB88-vdW are close kin, so their agreement shows little. Gases are ideal, with their translation, rigid rotation, symmetry number and spin. Calculated vibrations are r²SCAN+rVV10's harmonic ones, of the whole molecule and of the surface's light atoms that it engages. A small imaginary one counts as real, and any under 50 cm⁻¹ is raised to that. Estimated vibrations come from a rule of ours, which turns a gas's rigid motions into soft vibrations and is fitted to calculated ones, so their prefactors are only typical ones. On 919 calculated states, most of them outside that fit, it misses the free energy's thermal part by 12% on average (about 13-fold in a rate at 280 °C), and by far more with bulky ligands, so it's shifted to match a like calculated state where there is one. For a bulky precursor that is bonded or reacting on an insulator's layer, that shift instead comes from fits of ours to how tightly its structure is held, made on about 4,000 calculated states. With each face left out in turn, they miss those states' thermal part by 5% on average (about threefold in a rate at 250 °C). They're less sure in the most crowded states, and at a top that is no saddle. Every site is taken to cover 0.2 nm², to match the calculated one, to ignore its neighbours and to trap each molecule that strikes it while it's empty. Desorption follows from that by detailed balance. “At once” marks a constant over kT/h, about 10¹³ s⁻¹, where this theory fails and no spread is given. A reaction's rate is how fast an unreacted site is converted for good, if that were its only reaction. A product can fall back until its by-product leaves, or until a further step uses it up, which is assumed to take a second. Only the time that a site spends unreacted is counted, so a rate can exceed that step's. The rate includes the wait for a molecule, so it can't exceed the collisions, and methods that all reach that limit may still differ on the barrier. Tunnelling, other conformers and a weakly bound molecule's free gliding are left out, so the spread isn't the whole error. These are single steps on an ideal face, and not rates of growth."}, "known_errors": ["This method's transition states missed our check against measurements: r²SCAN+rVV10 put 18 of 19, mostly of small molecules on silicon and metals, lower against the gas than experiments do, and was off by 0.38 eV on average (76% of their mean size, or 3.7 decades in a rate at 250 °C), and rev-vdW-DF2 by 0.30 eV (59%). A second check judged r²SCAN+rVV10's mean errors by pass marks that we fixed beforehand. Its measurements are mostly of small molecules, and its desorptions mostly of weakly bound ones, near 200 K. The 55 free-energy barriers to desorption from metals were 22% off, mostly too high, which passes, but is no better than guessing one value for all (rev-vdW-DF2 was 30% off, mostly too low, and misses). Without Au and Ag r²SCAN+rVV10's error is 32%, which would miss. The 31 on bare oxides and graphite were 18% off, which passes (rev-vdW-DF2 was 29% off, and misses). The 20 prefactors of desorption were 1.5 decades off, mostly too high, which only just passes, but is no better than guessing one value for all. The 16 free-energy barriers to a first reaction on metals were 26% off, mostly too low, which misses (rev-vdW-DF2 was 26% off, mostly too low, and misses). The 14 free-energy barriers to a layer's decomposition on metals were 51% off, mostly too high, which misses, and is no better than guessing one value for all (rev-vdW-DF2 was 50% off, and misses). The worst was four times too high, in a perfect layer that left its fragments no free site, and 3 more layers gave no value. The 10 chances that a precursor reacts at a collision were 4.2 decades off, too high in 8, which misses, and is no better than guessing one value for all (rev-vdW-DF2 was 4.0 decades off, too high in 8, and misses). About half of those references are our estimates from the dose that saturates a face, whereas the calculation is for its best site. The 12 chances that H₂ or CH₄ reacts at a collision with a metal were 1.6 decades off, too high in 12, which passes (rev-vdW-DF2 was 1.0 decades off, too high in 10, and passes). The 43 full layers' densities were 27% off, which misses. On metals the outcome was right for 42 of 43 molecules that react on heating, and 18 of 27 that leave whole, which misses. Another 5 of its slowest cases hadn't ended. No rate was checked for a precursor of Mo, Ru or Hf, on a native oxide, or for any precursor on a layer.", "The layer is one packing in a small periodic cell, on an ideal slab, and a missing molecule repeats in every cell. A real layer has a range of gaps, and boundaries and dirt, and can spread aside to make room. A co-reactant can also change it, as by hydrolysing a silane's remaining ligands. So these numbers don't say whether a real film grows. No barrier in a layer has been checked against a measurement.", "Forty cases on layers were searched again, from another seed and with twice the effort. In r²SCAN+rVV10, 76 bound states moved by 0.06 eV on average (5% of the binding), and three were lower by 0.2 to 0.9 eV. 126 reactions' tops moved by 0.15 eV (13% of their mean distance from the gas's level): 12 were lower by 0.2 to 1.3 eV, and 14 higher by 0.2 to 1.0. So the fastest rate at 250 °C moved over a hundredfold on 17 of 75 faces. Both searches share their potentials and their rules for sites, and can miss the same path.", "Outside the rates, energies are electronic ones, extrapolated to no smearing, with no zero-point, thermal or entropy terms and no spin–orbit coupling. They hold for this slab and coverage, and the slab's size wasn't varied for this case.", "These are calculated steps on ideal slabs, and no forecast of whether or where a film grows, even where the methods agree. A rule that we built on such steps called 22 of 50 published cases of selective deposition rightly (44%), where always saying “no selectivity” gets 25.", "The Si₃N₄ slab isn't in its lowest form. The values here count from the slab as it was prepared, unless they say otherwise."], "doubts": ["This is one patch of 1.2 nm² of one glass, whose sites differ from each other and from other patches'. Its top has tetrahedra that share an edge, which may be unusually reactive."], "on_the_full_layer": {"the_layer_alone": {"room_above_the_roomiest_site_Å": 2.9, "gap_eV": {"r²SCAN+rVV10": 3.69, "HSE06-D3(BJ)": 4.8}, "band_edges_from_the_vacuum_eV": {"r²SCAN+rVV10": {"highest_filled": -6.63, "lowest_empty": -2.94}, "HSE06-D3(BJ)": {"highest_filled": -7.3, "lowest_empty": -2.5}}, "dipole_e_Å": -0.87}, "binding": {"value": {"quantity": "adsorption energy of the whole precursor, which is negative where it binds", "eV": {"r²SCAN+rVV10": -0.84, "HSE06-D3(BJ)": -0.59, "optB88-vdW": -1.05, "rev-vdW-DF2": -0.58, "ωB97M-V": -0.9}, "agreement": "The slab's 5 methods with dispersion agree on the sign, and span 0.47 eV, or 56% of r²SCAN+rVV10's value."}, "held_by": "no bond or hydrogen bond, going by distances", "shortest_distances_Å": {"its Hf to an inhibitor's F": 3.36}, "height_of_its_Hf_above_the_undisturbed_layer's_highest_heavy_atom_Å": 0.8, "bader_charge_of_the_bound_molecule_e": 0.07}, "reactions": [{"sort": "exchange of its NMe₂ with the face's N–H", "equation": "N–H* + HfCp(NMe₂)₃ → N–Hf(C₅H₅)(NMe₂)₂* + HNMe₂"}, {"sort": "an attack at the O that anchors the inhibitor, with a ligand going to the face's Si", "equation": "[C₂F₃O₂]* + HfCp(NMe₂)₃ → NMe₂* + [C₂F₃O₂]Hf(C₅H₅)(NMe₂)₂", "outcome": "DFT converged a saddle, which in the learned potential leads from the whole precursor to the products.", "doubts": ["Its way in between the inhibitors wasn't followed all the way from the gas, and may have a higher point."], "values": [{"quantity": "energy of the saddle, from the layer and the gas apart", "eV": {"r²SCAN+rVV10": 2.11, "HSE06-D3(BJ)": 2.61, "optB88-vdW": 1.94, "rev-vdW-DF2": 2.46, "ωB97M-V": 2.02}, "agreement": "The slab's 5 methods with dispersion agree on the sign, and span 0.67 eV, or 32% of r²SCAN+rVV10's value."}, {"quantity": "barrier, from the bound precursor to the saddle", "eV": {"r²SCAN+rVV10": 2.96, "HSE06-D3(BJ)": 3.21, "optB88-vdW": 3.0, "rev-vdW-DF2": 3.04, "ωB97M-V": 2.92}, "agreement": "The slab's 5 methods with dispersion span 0.29 eV, or 10% of r²SCAN+rVV10's value."}, {"quantity": "reaction energy with all the products on the surface, from the layer and the gas apart", "eV": {"r²SCAN+rVV10": -1.39, "HSE06-D3(BJ)": -1.4, "optB88-vdW": -1.61, "rev-vdW-DF2": -1.28, "ωB97M-V": -1.46}, "agreement": "The slab's 5 methods with dispersion agree on the sign, and span 0.33 eV, or 24% of r²SCAN+rVV10's value."}, {"quantity": "reaction energy with its last product in the gas, from the layer and the gas apart", "eV": {"r²SCAN+rVV10": -0.86, "HSE06-D3(BJ)": -0.88, "optB88-vdW": -0.83, "rev-vdW-DF2": -0.86, "ωB97M-V": -0.88}, "agreement": "The slab's 5 methods with dispersion agree on the sign, and span 0.05 eV, or 6% of r²SCAN+rVV10's value."}], "states": [{"state": "the reaction's top", "energy_eV": 2.11, "lengths_Å": {"Hf122–O115": 3.71, "N134–Si71": 2.64, "Hf122–N134": 2.28, "O115–Si71": 1.79}, "height_of_its_Hf_above_the_undisturbed_layer's_highest_heavy_atom_Å": -0.5, "bonded_neighbours_Å": {"Si71": "N70 1.77, N66 1.80, N58 1.91, O115 1.79", "O115": "C116 1.30, Si71 1.79", "Hf122": "N152 2.03, N143 2.06, N134 2.28, C127 2.48, C123 2.49, C126 2.52, C124 2.55, C125 2.56, C133 2.65", "N134": "C135 1.47, C133 1.48, Hf122 2.28"}, "bader_charges_e": {"Si71": 3.05, "O115": -1.38, "Hf122": 2.35, "N134": -1.19}, "gap_eV": {"r²SCAN+rVV10": 2.44, "HSE06-D3(BJ)": 3.43}, "dipole_e_Å": -0.24}, {"state": "the products on the surface", "energy_eV": -1.39, "lengths_Å": {"Hf122–O115": 2.04, "N134–Si71": 1.7, "Hf122–N134": 5.36, "O115–Si71": 5.61}, "height_of_its_Hf_above_the_undisturbed_layer's_highest_heavy_atom_Å": 1.5, "bonded_neighbours_Å": {"Si71": "N134 1.70, N66 1.75, N58 1.80, N70 1.80", "O115": "C116 1.29, Hf122 2.04", "Hf122": "N143 2.00, N152 2.02, O115 2.04, C127 2.47, C123 2.48, C126 2.50, C124 2.54, C125 2.55, C144 2.81", "N134": "C133 1.46, C135 1.46, Si71 1.70"}, "bader_charges_e": {"Si71": 3.17, "O115": -1.3, "Hf122": 2.39, "N134": -1.54}, "gap_eV": {"r²SCAN+rVV10": 2.68, "HSE06-D3(BJ)": 3.76}, "dipole_e_Å": -0.26}, {"state": "the surface without what leaves", "energy_eV": -0.86, "lengths_Å": {"N134–Si71": 1.71}, "bonded_neighbours_Å": {"Si71": "N134 1.71, N66 1.75, N70 1.80, N58 1.81", "N134": "C133 1.46, C135 1.46, Si71 1.71"}, "bader_charges_e": {"Si71": 3.17, "N134": -1.54}, "gap_eV": {"r²SCAN+rVV10": 3.33, "HSE06-D3(BJ)": 4.49}, "dipole_e_Å": -0.53}]}], "not_searched": ["The clean face's reaction HfCp(NMe₂)₃ → HfC₁₁H₂₃N₃*, with new covalent bonds wasn't searched here.", "The clean face's reaction N–H* + HfCp(NMe₂)₃ → N–Hf(NMe₂)₃* + CpH wasn't searched here."], "rates": {"celsius": [150, 250, 350], "gas_pressure_Pa": 10, "log10_collisions_with_a_site_per_second": [4.1, 4.1, 4.0], "the_whole_molecule": {"vibrations": "estimated", "entropy_of_adsorption_J_per_mol_K_at_250_C_and_1_bar": -215, "desorption": {"log10_prefactor_per_second_at_250_C": 19.1, "arrhenius_activation_energy_eV_at_250_C": {"r²SCAN+rVV10": 0.73, "optB88-vdW": 0.94, "ωB97M-V": 0.79}, "log10_rate_constant_per_second": {"r²SCAN+rVV10": [10.4, 12.1, "at once"], "rev-vdW-DF2": ["at once", "at once", "at once"], "optB88-vdW": [7.9, 10.1, 11.5], "HSE06-D3(BJ)": ["at once", "at once", "at once"], "ωB97M-V": [9.7, 11.5, 12.7]}}, "log10_share_of_sites_taken_if_it_did_not_react": {"r²SCAN+rVV10": [-6.3, -8.0, -9.2], "rev-vdW-DF2": [-9.4, -10.5, -11.3], "optB88-vdW": [-3.8, -6.0, -7.5], "HSE06-D3(BJ)": [-9.2, -10.4, -11.2], "ωB97M-V": [-5.6, -7.5, -8.7], "spread": [5.6, 4.5, 3.8]}}, "reactions": [{"equation": "N–H* + HfCp(NMe₂)₃ → N–Hf(C₅H₅)(NMe₂)₂* + HNMe₂"}, {"equation": "[C₂F₃O₂]* + HfCp(NMe₂)₃ → NMe₂* + [C₂F₃O₂]Hf(C₅H₅)(NMe₂)₂, where the inhibitor's group is in square brackets", "vibrations": "estimated", "over_its_transition_state_from_the_bound_molecule": {"log10_prefactor_per_second_at_250_C": 9.9, "log10_rate_constant_per_second": {"r²SCAN+rVV10": [-25.7, -18.9, -14.3], "rev-vdW-DF2": [-26.7, -19.7, -14.9], "optB88-vdW": [-26.1, -19.3, -14.6], "HSE06-D3(BJ)": [-28.6, -21.3, -16.3], "ωB97M-V": [-25.2, -18.5, -14.0], "spread": [3.4, 2.8, 2.3]}}, "log10_rate_per_site_per_second_if_it_were_the_only_reaction": {"r²SCAN+rVV10": [-31.9, -26.9, -23.4], "rev-vdW-DF2": [-36.1, -30.2, -26.2], "optB88-vdW": [-29.9, -25.2, -22.0], "HSE06-D3(BJ)": [-37.9, -31.7, -27.4], "ωB97M-V": [-30.8, -26.0, -22.7], "spread": [8.0, 6.5, 5.4]}}]}}, "on_the_layer_with_one_molecule_missing": {"the_layer_alone": {"room_above_the_roomiest_site_Å": 3.7, "gap_eV": {"r²SCAN+rVV10": 3.48, "HSE06-D3(BJ)": 4.63}, "band_edges_from_the_vacuum_eV": {"r²SCAN+rVV10": {"highest_filled": -6.28, "lowest_empty": -2.8}, "HSE06-D3(BJ)": {"highest_filled": -6.93, "lowest_empty": -2.3}}, "dipole_e_Å": -0.62}, "binding": {"value": {"quantity": "adsorption energy of the whole precursor, which is negative where it binds", "eV": {"r²SCAN+rVV10": -1.03, "HSE06-D3(BJ)": -0.94, "optB88-vdW": -1.31, "rev-vdW-DF2": -0.89, "ωB97M-V": -1.11}, "agreement": "The slab's 5 methods with dispersion agree on the sign, and span 0.42 eV, or 41% of r²SCAN+rVV10's value."}, "held_by": "no bond or hydrogen bond, going by distances", "shortest_distances_Å": {"its C to the face's H": 2.19}, "height_of_its_Hf_above_the_undisturbed_layer's_highest_heavy_atom_Å": 0.2, "bader_charge_of_the_bound_molecule_e": 0.07}, "reactions": [{"sort": "exchange of its NMe₂ with the face's N–H", "equation": "N–H* + HfCp(NMe₂)₃ → N–Hf(C₅H₅)(NMe₂)₂* + HNMe₂"}, {"sort": "an attack at the O that anchors the inhibitor, with a ligand going to the face's Si", "equation": "[C₂F₃O₂]* + HfCp(NMe₂)₃ → NMe₂* + [C₂F₃O₂]Hf(C₅H₅)(NMe₂)₂", "outcome": "DFT converged a saddle.", "doubts": ["Its way in between the inhibitors wasn't followed all the way from the gas, and may have a higher point.", "Some of these results are doubtful; see the notes after them."], "values": [{"quantity": "energy of the saddle, from the layer and the gas apart", "eV": {"r²SCAN+rVV10": 2.2, "HSE06-D3(BJ)": 2.47, "optB88-vdW": 1.99, "rev-vdW-DF2": 2.45, "ωB97M-V": 2.08}, "agreement": "The slab's 5 methods with dispersion agree on the sign, and span 0.48 eV, or 22% of r²SCAN+rVV10's value."}, {"quantity": "barrier, from the bound precursor to the saddle", "eV": {"r²SCAN+rVV10": 3.23, "HSE06-D3(BJ)": 3.41, "optB88-vdW": 3.3, "rev-vdW-DF2": 3.34, "ωB97M-V": 3.19}, "agreement": "The slab's 5 methods with dispersion span 0.22 eV, or 7% of r²SCAN+rVV10's value."}, {"quantity": "reaction energy with all the products on the surface, from the layer and the gas apart", "eV": {"r²SCAN+rVV10": -1.41, "HSE06-D3(BJ)": -1.44, "optB88-vdW": -1.68, "rev-vdW-DF2": -1.28, "ωB97M-V": -1.57}, "agreement": "The slab's 5 methods with dispersion agree on the sign, and span 0.40 eV, or 28% of r²SCAN+rVV10's value."}, {"quantity": "reaction energy with its last product in the gas, from the layer and the gas apart", "eV": {"r²SCAN+rVV10": -0.81, "HSE06-D3(BJ)": -0.81, "optB88-vdW": -0.77, "rev-vdW-DF2": -0.8, "ωB97M-V": -0.84}, "agreement": "The slab's 5 methods with dispersion agree on the sign, and span 0.07 eV, or 9% of r²SCAN+rVV10's value."}], "states": [{"state": "the reaction's top", "energy_eV": 2.2, "lengths_Å": {"Hf118–O111": 4.17, "N130–Si71": 2.83, "Hf118–N130": 2.18, "O111–Si71": 1.8}, "height_of_its_Hf_above_the_undisturbed_layer's_highest_heavy_atom_Å": -0.7, "bonded_neighbours_Å": {"Si71": "N70 1.75, N66 1.76, N58 1.90, O111 1.80", "O111": "C112 1.31, Si71 1.80", "Hf118": "N148 2.03, N139 2.05, N130 2.18, C119 2.51, C123 2.52, C122 2.53, C120 2.53, C121 2.54", "N130": "C131 1.46, C129 1.47, Hf118 2.18"}, "bader_charges_e": {"Si71": 3.08, "O111": -1.37, "Hf118": 2.37, "N130": -1.18}, "gap_eV": {"r²SCAN+rVV10": 2.5, "HSE06-D3(BJ)": 3.56}, "dipole_e_Å": -0.19}, {"state": "the products on the surface", "energy_eV": -1.41, "lengths_Å": {"Hf118–O111": 2.05, "N130–Si71": 1.72, "Hf118–N130": 5.15, "O111–Si71": 5.9}, "height_of_its_Hf_above_the_undisturbed_layer's_highest_heavy_atom_Å": 0.4, "bonded_neighbours_Å": {"Si71": "N130 1.72, N66 1.75, N58 1.80, N70 1.80", "O111": "C112 1.30, Hf118 2.05", "Hf118": "N148 2.00, N139 2.02, O111 2.05, C122 2.46, C121 2.48, C123 2.50, C120 2.54, C119 2.55, C147 2.81", "N130": "C129 1.45, C131 1.46, Si71 1.72"}, "bader_charges_e": {"Si71": 3.17, "O111": -1.29, "Hf118": 2.39, "N130": -1.52}, "gap_eV": {"r²SCAN+rVV10": 3.16, "HSE06-D3(BJ)": 4.25}, "dipole_e_Å": 0.08}, {"state": "the surface without what leaves", "energy_eV": -0.81, "lengths_Å": {"N130–Si71": 1.71}, "bonded_neighbours_Å": {"Si71": "N130 1.71, N66 1.75, N58 1.80, N70 1.80", "N130": "C131 1.46, C129 1.46, Si71 1.71"}, "bader_charges_e": {"Si71": 3.17, "N130": -1.52}, "gap_eV": {"r²SCAN+rVV10": 3.24, "HSE06-D3(BJ)": 4.4}, "dipole_e_Å": -0.24}], "notes_on_the_results": {"doubts": ["Its saddle wasn't followed down to the reactants and the products.", "Its product is a lower form that another search met, perhaps at another place, and no path to that form was searched."]}}], "not_searched": ["The clean face's reaction HfCp(NMe₂)₃ → HfC₁₁H₂₃N₃*, with new covalent bonds wasn't searched here.", "The clean face's reaction N–H* + HfCp(NMe₂)₃ → N–Hf(NMe₂)₃* + CpH wasn't searched here."], "rates": {"celsius": [150, 250, 350], "gas_pressure_Pa": 10, "log10_collisions_with_a_site_per_second": [4.1, 4.1, 4.0], "the_whole_molecule": {"vibrations": "estimated", "entropy_of_adsorption_J_per_mol_K_at_250_C_and_1_bar": -215, "desorption": {"log10_prefactor_per_second_at_250_C": 19.1, "arrhenius_activation_energy_eV_at_250_C": {"r²SCAN+rVV10": 0.92, "rev-vdW-DF2": 0.77, "optB88-vdW": 1.2, "HSE06-D3(BJ)": 0.83, "ωB97M-V": 1.0}, "log10_rate_constant_per_second": {"r²SCAN+rVV10": [8.1, 10.3, 11.7], "rev-vdW-DF2": [9.9, 11.6, 12.8], "optB88-vdW": [4.8, 7.5, 9.4], "HSE06-D3(BJ)": [9.2, 11.1, 12.4], "ωB97M-V": [7.2, 9.5, 11.0], "spread": [5.1, 4.1, 3.4]}}, "log10_share_of_sites_taken_if_it_did_not_react": {"r²SCAN+rVV10": [-4.0, -6.2, -7.6], "rev-vdW-DF2": [-5.7, -7.6, -8.8], "optB88-vdW": [-0.7, -3.5, -5.3], "HSE06-D3(BJ)": [-5.1, -7.0, -8.3], "ωB97M-V": [-3.1, -5.4, -7.0], "spread": [5.0, 4.1, 3.5]}}, "reactions": [{"equation": "N–H* + HfCp(NMe₂)₃ → N–Hf(C₅H₅)(NMe₂)₂* + HNMe₂"}, {"equation": "[C₂F₃O₂]* + HfCp(NMe₂)₃ → NMe₂* + [C₂F₃O₂]Hf(C₅H₅)(NMe₂)₂, where the inhibitor's group is in square brackets", "vibrations": "estimated", "over_its_transition_state_from_the_bound_molecule": {"log10_prefactor_per_second_at_250_C": 10.2, "log10_rate_constant_per_second": {"r²SCAN+rVV10": [-28.5, -21.1, -16.1], "rev-vdW-DF2": [-29.8, -22.2, -17.0], "optB88-vdW": [-29.4, -21.9, -16.7], "HSE06-D3(BJ)": [-30.7, -22.9, -17.6], "ωB97M-V": [-28.1, -20.8, -15.8], "spread": [2.6, 2.1, 1.8]}}, "log10_rate_per_site_per_second_if_it_were_the_only_reaction": {"r²SCAN+rVV10": [-32.5, -27.3, -23.7], "rev-vdW-DF2": [-35.6, -29.7, -25.8], "optB88-vdW": [-30.2, -25.3, -22.0], "HSE06-D3(BJ)": [-35.8, -29.9, -25.9], "ωB97M-V": [-31.2, -26.2, -22.8], "spread": [5.6, 4.6, 3.9]}}]}}, "run_times": ["annealing of the layer with the learned potential PET-MAD and D3(BJ), 2 runs (117 to 121 atoms): 487 to 750 s each on 16 vCPUs (AMD EPYC).", "search for the precursor's poses on the layer with the learned potential PET-MAD and D3(BJ), 2 runs (155 to 159 atoms): 839 to 1,183 s each on 16 vCPUs (AMD EPYC).", "search for the precursor's reaction in the layer with the learned potential PET-MAD and D3(BJ), 4 runs (155 to 159 atoms): 2,477 to 4,169 s each on 16 vCPUs (AMD EPYC, Intel Xeon).", "r²SCAN+rVV10 relaxation of a molecule in the DFT code, with the learned potential PET-MAD choosing the steps, 7 runs (36 to 38 atoms): 71 to 463 s each on 16 vCPUs (AMD EPYC, Intel Xeon).", "r²SCAN+rVV10 single point of a molecule in the DFT code, with a search for lower electronic states, 7 runs (36 to 38 atoms): 58 to 421 s each on 16 vCPUs (AMD EPYC, Intel Xeon).", "r²SCAN+rVV10 relaxation, with the learned potential PET-MAD choosing the steps, 24 runs (117 to 159 atoms): 19 to 221 s each on 16 vCPUs (AMD EPYC, Intel Xeon).", "anneals by molecular dynamics, and relaxations with a learned potential, and not DFT, 6 runs (155 to 159 atoms): 58 to 228 s each on one shared H100.", "r²SCAN+rVV10 single point, with a search for lower electronic states, 19 runs (117 to 159 atoms): 45 to 388 s each on 16 vCPUs (AMD EPYC, Intel Xeon).", "r²SCAN+rVV10 search for a saddle in the DFT code, with the learned potential PET-MAD choosing the steps, 7 runs (155 to 159 atoms): 112 to 953 s each on 16 vCPUs (AMD EPYC, Intel Xeon).", "r²SCAN+rVV10 relaxation of a molecule in the DFT code, with the learned potential PET-MAD choosing the steps (10 atoms): 38 s on 8 vCPUs (AMD EPYC).", "r²SCAN+rVV10 single point of a molecule in the DFT code, with a search for lower electronic states (10 atoms): 46 s on 8 vCPUs (Intel Xeon).", "search for a free molecule's chelates with the learned potential PET-MAD and D3(BJ), 4 runs (36 atoms): 97 to 130 s each on 8 vCPUs (AMD EPYC, Intel Xeon).", "rev-vdW-DF2 single point, with a search for lower electronic states, 4 runs (117 to 121 atoms): 50 to 96 s each on 16 vCPUs (AMD EPYC, Intel Xeon).", "optB88-vdW single point, with a search for lower electronic states, 4 runs (117 to 121 atoms): 32 to 121 s each on 16 vCPUs (AMD EPYC, Intel Xeon).", "HSE06-D3(BJ) single point, with a search for lower electronic states, 4 runs (117 to 121 atoms): 243 to 1,310 s each on 16 vCPUs (AMD EPYC, Intel Xeon).", "ωB97M-V single point, with a search for lower electronic states, 4 runs (117 to 121 atoms): 434 to 2,252 s each on 16 vCPUs (AMD EPYC, Intel Xeon).", "rev-vdW-DF2 single point of a molecule in the DFT code, with a search for lower electronic states, 3 runs (36 to 38 atoms): 29 to 144 s each on 16 vCPUs (AMD EPYC, Intel Xeon).", "optB88-vdW single point of a molecule in the DFT code, with a search for lower electronic states, 3 runs (36 to 38 atoms): 33 to 100 s each on 16 vCPUs (AMD EPYC, Intel Xeon).", "HSE06-D3(BJ) single point of a molecule in the DFT code, with a search for lower electronic states (38 atoms): 21 s on one H100.", "ωB97M-V single point of a molecule in the DFT code, with a search for lower electronic states, 3 runs (36 to 38 atoms): 211 to 802 s each on 16 vCPUs (AMD EPYC, Intel Xeon).", "rev-vdW-DF2 single point of a molecule in the DFT code, with a search for lower electronic states (10 atoms): 28 s on 8 vCPUs (Intel Xeon).", "optB88-vdW single point of a molecule in the DFT code, with a search for lower electronic states (10 atoms): 27 s on 8 vCPUs (Intel Xeon).", "HSE06-D3(BJ) single point of a molecule in the DFT code, with a search for lower electronic states (10 atoms): 36 s on 8 vCPUs (Intel Xeon).", "ωB97M-V single point of a molecule in the DFT code, with a search for lower electronic states (10 atoms): 141 s on 8 vCPUs (Intel Xeon).", "HSE06-D3(BJ) single point of a molecule in the DFT code, with a search for lower electronic states, 2 runs (36 atoms): 260 to 324 s each on 16 vCPUs (Intel Xeon).", "rev-vdW-DF2 single points on 7 structures in the DFT code, with a search for lower electronic states, 2 runs (155 to 159 atoms): 901 to 1,146 s each on 16 vCPUs (Intel Xeon).", "optB88-vdW single points on 7 structures in the DFT code, with a search for lower electronic states, 2 runs (155 to 159 atoms): 391 to 621 s each on 16 vCPUs (Intel Xeon).", "HSE06-D3(BJ) single points on 7 structures in the DFT code, with a search for lower electronic states, 2 runs (155 to 159 atoms): 1,599 to 3,691 s each on 16 vCPUs (Intel Xeon).", "ωB97M-V single points on 7 structures in the DFT code, with a search for lower electronic states, 2 runs (155 to 159 atoms): 9,260 to 17,451 s each on 16 vCPUs (Intel Xeon).", "r²SCAN+rVV10 force constants by finite differences in the DFT code, 5 runs (38 to 155 atoms): 212 to 5,899 s each on 16 vCPUs (AMD EPYC, Intel Xeon)."]}